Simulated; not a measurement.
{"formula": "CaCu2", "space_group": "P6/mmm", "property": "electric field gradients and quadrupole couplings", "method": {"name": "r²SCAN", "program": "dft", "known_error": "In our tests on 74 crystals, 83 quadrupole couplings of various elements lay typically 10% from the measured ones, and within 25% four times in five, though small ones can be far off."}, "notes": ["The gradients are for atoms at rest. Vzz is the tensor's principal value of largest size. A coupling is the size of eQVzz/h, for the isotope's tabulated quadrupole moment Q (Stone, IAEA, INDC(NDS)-0833, 2021)."], "caution": "Some of these results are doubtful; see the notes after them.", "structure": {"cell": {"a": 4.158, "c": 3.871}, "sites": [["Ca", "1a", 0, 0, 0], ["Cu", "2d", "1/3", "2/3", 0.5]], "relaxed_in": "r²SCAN", "starting_structure": "a calculated one, made by putting other elements into a structure from the Materials Project or the Crystallography Open Database and relaxing it with the learned potential PET-OMat"}, "values": {"sites": {"Ca": {"Vzz_1e21_V_per_m2": -1.28, "asymmetry": 0.0, "isotope": "43Ca", "quadrupole_coupling_size_MHz": 1.26, "highest_NQR_line_MHz": 0.271}, "Cu": {"Vzz_1e21_V_per_m2": 3.83, "asymmetry": 0.0, "Vzz_axis": "along c", "isotope": "63Cu", "quadrupole_coupling_size_MHz": 20.4, "highest_NQR_line_MHz": 10.2}}}, "ground_state": {"method": "r²SCAN", "program": "dft", "energy_above_hull_meV_per_atom": 41, "magnetic_order": "none"}, "notes_on_the_results": {"notes": ["By Löwdin's projections, Cu's d orbitals hold 9.80 electrons, and dxy + dx²−y² − (dxz + dyz)/2 − dz² is −0.02, with z along the axis of Vzz. These counts move charge from anions to cations, so they compare only between sites with like neighbours, and to about 0.03 electron. A positive imbalance makes Vzz more positive, but uneven p orbitals, which aren't counted, often outweigh it.", "At Ca, a coarser mesh of k-points may change the gradient by up to a quarter, or by 0.04 × 10²¹ V/m² where it is small.", "The remaining notes are on the crystal's structure and ground state.", "Another structure of this formula, one built by analogy with a form of EuCu₂, in space group Imma, lies 20 meV per atom below the crystal."]}, "run_times": {"this_property": ["r²SCAN single point with electric field gradients (3 atoms, 21,141 k-points): 8 s on 16 vCPUs (AMD EPYC).", "r²SCAN single point with electric field gradients (3 atoms, 8,400 k-points): 20 s on 4 vCPUs (Intel Xeon).", "r²SCAN single point (3 atoms, 4,352 k-points): 16 s on 4 vCPUs (Intel Xeon).", "Together these used 4.5 vCPU-minutes."]}}